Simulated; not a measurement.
{"formula": "Nd3Ti3O8Se2", "space_group": "P2_1/m", "property": "electric field gradients and quadrupole couplings", "method": {"name": "r²SCAN+U (U = 1.4 eV on Ti)", "program": "our DFT code", "known_error": "In our tests on 74 crystals, none a known magnet or with a U, 83 quadrupole couplings lay typically 10% from the measured ones, but small ones can be far off, and in four salts with nearly degenerate d orbitals Fe's Mössbauer splittings were mostly 1.6 to 3 times too large."}, "notes": ["The gradients are for atoms at rest. Vzz is the tensor's principal value of largest size. A coupling is the size of eQVzz/h, for the isotope's tabulated quadrupole moment Q (Stone, IAEA, INDC(NDS)-0833, 2021). A site's number counts its element's sites in the structure's order.", "The gradients are those of the magnetic state, whose order, uneven filling of the orbitals or slight distortion can give a site a gradient or an asymmetry that the structure's symmetry forbids. Where it makes a site's atoms differ, the largest is given. An NQR line leaves out the hyperfine field of that order, which would split it.", "Any hyperfine field from the 4f moments of Nd is left out.", "The remaining notes are on the crystal's structure and ground state.", "Nd is calculated as trivalent, with its 4f electrons held in the core, so their moment and levels are left out. Its PAW file is pslibrary's, regenerated with an added f projector that was set by agreement with VASP.", "r²SCAN+U can choose the wrong magnetic order, or give one to a crystal that really has none.", "A U can give moments to a compound with one d electron that really has none, as it does the metal SrVO₃, and VO₂, whose ions really pair."], "caution": "The crystal's structure or ground state is in some doubt; see the notes after the results.", "structure": {"cell": {"a": 9.844, "b": 3.933, "c": 13.678, "beta": 111.51}, "sites": [["Nd", "2e", 0.1112, 0.25, 0.1627], ["Nd", "2e", 0.1815, 0.25, 0.5904], ["Nd", "2e", 0.3292, 0.25, 0.9166], ["Ti", "2e", 0.451, 0.25, 0.4046], ["Ti", "2e", 0.5484, 0.25, 0.2291], ["Ti", "2e", 0.7859, 0.25, 0.5996], ["O", "2e", 0.2503, 0.25, 0.4246], ["O", "2e", 0.3764, 0.25, 0.2487], ["O", "2e", 0.4049, 0.25, 0.7656], ["O", "2e", 0.5272, 0.25, 0.0844], ["O", "2e", 0.5716, 0.25, 0.5655], ["O", "2e", 0.6423, 0.25, 0.3838], ["O", "2e", 0.859, 0.25, 0.7402], ["O", "2e", 0.9152, 0.25, 0.5303], ["Se", "2e", 0.8201, 0.25, 0.9811], ["Se", "2e", 0.8652, 0.25, 0.2531]], "relaxed_in": "r²SCAN+U (U = 1.4 eV on Ti)", "starting_structure": "a calculated one from the Materials Project"}, "values": {"sites": {"Nd1": {"Vzz_1e21_V_per_m2": null}, "Nd2": {"Vzz_1e21_V_per_m2": null}, "Nd3": {"Vzz_1e21_V_per_m2": null}, "Ti1": {"Vzz_1e21_V_per_m2": 6.68, "asymmetry": 0.28, "Vzz_axis": "at 41° to its shortest bond (to O)", "isotope": "49Ti", "quadrupole_coupling_size_MHz": 39.9, "highest_NQR_line_MHz": 8.48}, "Ti2": {"Vzz_1e21_V_per_m2": -6.29, "asymmetry": 0.64, "Vzz_axis": "towards a neighbouring O", "isotope": "49Ti", "quadrupole_coupling_size_MHz": 37.6, "highest_NQR_line_MHz": 7.71}, "Ti3": {"Vzz_1e21_V_per_m2": -6.13, "asymmetry": 0.36, "Vzz_axis": "towards a neighbouring O", "isotope": "49Ti", "quadrupole_coupling_size_MHz": 36.6, "highest_NQR_line_MHz": 7.74}, "O1": {"Vzz_1e21_V_per_m2": -2.43, "asymmetry": 0.46, "isotope": "17O", "quadrupole_coupling_size_MHz": 1.51, "highest_NQR_line_MHz": 0.435}, "O2": {"Vzz_1e21_V_per_m2": -1.58, "asymmetry": 0.64, "isotope": "17O", "quadrupole_coupling_size_MHz": 0.98, "highest_NQR_line_MHz": 0.275}, "O3": {"Vzz_1e21_V_per_m2": 3.5, "asymmetry": 0.13, "isotope": "17O", "quadrupole_coupling_size_MHz": 2.17, "highest_NQR_line_MHz": 0.647}, "O4": {"Vzz_1e21_V_per_m2": 1.0, "asymmetry": 0.65, "isotope": "17O", "quadrupole_coupling_size_MHz": 0.622, "highest_NQR_line_MHz": 0.174}, "O5": {"Vzz_1e21_V_per_m2": -1.09, "asymmetry": 0.21, "isotope": "17O", "quadrupole_coupling_size_MHz": 0.673, "highest_NQR_line_MHz": 0.2}, "O6": {"Vzz_1e21_V_per_m2": 1.28, "asymmetry": 0.63, "isotope": "17O", "quadrupole_coupling_size_MHz": 0.793, "highest_NQR_line_MHz": 0.223}, "O7": {"Vzz_1e21_V_per_m2": -2.18, "asymmetry": 0.74, "isotope": "17O", "quadrupole_coupling_size_MHz": 1.35, "highest_NQR_line_MHz": 0.373}, "O8": {"Vzz_1e21_V_per_m2": 0.92, "asymmetry": 0.75, "isotope": "17O", "quadrupole_coupling_size_MHz": 0.567, "highest_NQR_line_MHz": 0.156}, "Se1": {"Vzz_1e21_V_per_m2": -2.94, "asymmetry": 0.51}, "Se2": {"Vzz_1e21_V_per_m2": 3.88, "asymmetry": 0.48}}}, "ground_state": {"method": "r²SCAN+U", "program": "our DFT code", "energy_above_hull_meV_per_atom": 0, "magnetic_order_without_4f_moments": "antiferromagnetic"}, "notes_on_the_results": {"notes": ["In 10²¹ V/m², Vzz comes out as −7.0 (asymmetry 0.70) at Nd1, +7.92 (asymmetry 0.22) at Nd2 and +6.66 (asymmetry 0.17) at Nd3. That isn't given as a value, since the 4f electrons are frozen as a round shell, which leaves out their own gradient.", "The remaining notes are on the crystal's structure and ground state.", "The electrons with a U may settle in several states, and this is the lowest that a search found in this cell."]}, "run_times": {"this_property": ["Our DFT code, r²SCAN+U single point with electric field gradients (64 atoms, 40 k-points, spin-polarised): 8.1 min on 16 vCPUs (Intel Xeon)."]}}